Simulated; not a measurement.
{"formula": "Cs3Pb2I5Br2", "space_group": "I4/mmm", "property": "orbital make-up of the electronic states", "method": {"name": "r²SCAN+rVV10, with Löwdin's projections of the states", "program": "our DFT code", "known_error": "In our tests on 61 crystals, our DFT code and VASP agreed within 0.05 eV on a centre and 1 point on a share nine times in ten, but another choice of orbitals often changes a share by 10 to 60% of itself, and typically moves a centre by 0.1 eV, or by 0.3 for an early metal's d and 0.7 for a metal's p."}, "notes": ["Our DFT code projects the states on free atoms' orbitals, made orthogonal by Löwdin's method, and our own script averages over energy, so counts and shares are approximate.", "A shell's centre is the mean energy of the middle 80% of its filled states, over all its element's atoms, and its marks are the means around their 10% and 90% points. Its count includes its share of the bonds, so a formally empty shell has one too.", "Energies are from the valence-band top, and states are counted down to −17 eV. A shell may have gaps between its marks, so its centre is a mean and needn't be a level. Weight in a distant band can pull a mark far out, and the centre too.", "The shares of the highest filled and the lowest empty state are means over any states that are degenerate with them. Those within 0.3 eV can differ, since a flatter band nearby can outweigh that state.", "The rest of the states lies in shells that aren't named, such as most elements' outer s, or in no orbital, as between the atoms. Most metals' empty p shells aren't projected on, so their neighbours' counts and shares take in part of that weight.", "The empty d shell of Cs isn't projected on, so the other atoms' shares take in part of that weight.", "These states are calculated without spin–orbit coupling, which would split Br 4p, Cs 5p, I 5p and Pb 6p.", "The remaining notes are on the crystal's structure and ground state.", "Without spin–orbit coupling, the gap in r²SCAN+rVV10 of a halide of Tl or Pb is typically about 10% too narrow.", "With spin–orbit coupling a gap in r²SCAN+rVV10 is usually too narrow, so it needn't be nearer the real one than the gap without."], "structure": {"cell": {"a": 6.262, "c": 30.212}, "sites": [["Cs", "2a", 0, 0, 0], ["Cs", "4e", 0, 0, 0.1811], ["Pb", "4e", 0, 0, 0.393], ["I", "2b", 0, 0, 0.5], ["I", "8g", 0, 0.5, 0.0988], ["Br", "4e", 0, 0, 0.2969]], "relaxed_in": "r²SCAN+rVV10", "starting_structure": "a calculated one from the Alexandria database"}, "values": {"filled_shells": {"Cs 5p": {"electrons_per_atom": 6.0, "centre_eV": -8.14, "lower_mark_eV": -8.2, "upper_mark_eV": -8.1}, "Pb 6s": {"electrons_per_atom": 2.0, "centre_eV": -7.09, "lower_mark_eV": -9.6, "upper_mark_eV": -1.1}, "Pb 6p": {"electrons_per_atom": 1.6, "centre_eV": null, "lower_mark_eV": null, "upper_mark_eV": -1.8}, "I 5p": {"electrons_per_atom": 5.5, "centre_eV": -1.75, "lower_mark_eV": -3.2, "upper_mark_eV": -0.8}, "Br 4p": {"electrons_per_atom": 5.6, "centre_eV": -1.81, "lower_mark_eV": -2.8, "upper_mark_eV": -1.3}}, "shares_within_0.3_eV_of_the_valence_band_top_percent": {"I 5p": 56, "Pb 6s": 24, "Br 4p": 14, "Pb 6p": 4, "the rest": 2}, "shares_within_0.3_eV_of_the_conduction_band_bottom_percent": {"Pb 6p": 78, "I 5p": 5, "Br 4p": 2, "the rest": 14}, "shares_of_the_highest_filled_state_percent": {"I 5p": 58, "Pb 6s": 27, "Br 4p": 14, "the rest": 1}, "shares_of_the_lowest_empty_state_percent": {"Pb 6p": 82, "Br 4p": 2, "I 5p": 1, "the rest": 16}}, "ground_state": {"method": "r²SCAN+rVV10", "program": "our DFT code", "energy_above_hull_meV_per_atom": 66, "magnetic_order": "none"}, "notes_on_the_results": {"notes": ["Part of Pb 6p lies far down, among the s bands, which pull its lower mark down to −12.3 eV, and can pull its centre too, which comes out at −4.09 eV, so neither is given as a value.", "The highest energy at which Cs 5p holds most of the states is −8.00 eV, with no empty range between that and the next filled states."]}, "run_times": {"this_property": ["Our DFT code, r²SCAN+rVV10 single point with density of states (12 atoms, 4×4×4 k-mesh, 9×9×9 k-mesh for the density of states): 48 s on 16 vCPUs (Intel Xeon)."]}}